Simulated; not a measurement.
{"formula": "PtSi", "space_group": "P6_3/mmc", "property": "orbital make-up of the electronic states", "method": {"name": "r²SCAN, with Löwdin's projections of the states", "program": "our DFT code", "known_error": "In our tests on 61 crystals, our DFT code and VASP agreed within 0.05 eV on a centre and 1 point on a share nine times in ten, but another choice of orbitals often changes a share by 10 to 60% of itself, and typically moves a centre by 0.1 eV, or by 0.3 for an early metal's d and 0.7 for a metal's p."}, "notes": ["Our DFT code projects the states on free atoms' orbitals, made orthogonal by Löwdin's method, and our own script averages over energy, so counts and shares are approximate.", "A shell's centre is the mean energy of the middle 80% of its filled states, over all its element's atoms, and its marks are the means around their 10% and 90% points. Its count includes its share of the bonds, so a formally empty shell has one too.", "Energies are from the Fermi level, and states are counted down to −12 eV, or −17 for Si 3p. A shell may have gaps between its marks, so its centre is a mean and needn't be a level. Weight in a distant band can pull a mark far out, and the centre too.", "Densities of states are of both spins, and are converged to about 5%, except beside narrow peaks and in dips. Those at the Fermi level are averaged over about 0.1 eV, so beside a steep edge they take in its tail.", "The rest of the states lies in shells that aren't named, such as most elements' outer s, or in no orbital, as between the atoms. Most metals' empty p shells aren't projected on, so their neighbours' counts and shares take in part of that weight.", "These states are calculated without spin–orbit coupling, which would split Pt 5d."], "structure": {"cell": {"a": 3.716, "c": 5.292}, "sites": [["Pt", "2a", 0, 0, 0], ["Si", "2c", "1/3", "2/3", 0.25]], "relaxed_in": "r²SCAN", "starting_structure": "a calculated one from the Alexandria database"}, "values": {"filled_shells": {"Pt 5d": {"electrons_per_atom": 8.9, "centre_eV": -4.77, "lower_mark_eV": -7.4, "upper_mark_eV": -2.5}, "Si 3p": {"electrons_per_atom": 2.7, "centre_eV": -4.64, "lower_mark_eV": -8.2, "upper_mark_eV": -0.8}}, "states_at_the_fermi_level_per_eV_per_atom": 0.31, "mean_states_per_eV_per_atom_in_ranges_from_the_fermi_level": {"−1.5 to 0 eV": 0.32, "−0.3 to 0 eV": 0.31, "0 to 0.3 eV": 0.34, "0 to 1.5 eV": 0.34}, "shares_at_the_fermi_level_percent": {"Si 3p": 51, "Pt 5d": 33, "the rest": 16}, "states_at_the_fermi_level_per_eV_per_atom_of_its_element": {"Pt 5d": 0.2, "Si 3p": 0.31}}, "ground_state": {"method": "r²SCAN", "program": "our DFT code", "energy_above_hull_meV_per_atom": 97, "magnetic_order": "none"}, "notes_on_the_results": {"notes": ["Within 1.5 eV of the Fermi level the density of states, per eV and atom and averaged over about 0.1 eV, is highest (0.42) at +0.40 eV. Within 1.5 eV of the Fermi level it is lowest (0.23) at the upper end of that range.", "The remaining notes are on the crystal's structure and ground state.", "The crystal lies 97 meV per atom above another structure of this formula, a measured one (COD 2106969) in space group Pnma."]}, "run_times": {"this_property": ["Our DFT code, r²SCAN single point with density of states (4 atoms, 847 k-points, 5,200-point k-mesh for the density of states): 11 s on 4 vCPUs (AMD EPYC)."]}}